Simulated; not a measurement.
{"formula": "YAsS", "space_group": "Pnma", "property": "Raman spectrum", "method": {"name": "harmonic modes at Γ, from force constants by perturbation theory in r²SCAN", "program": "The DFT code, with our own scripts for the modes and their symmetries", "known_error": "In our tests on 8 metals, half of 23 measured Raman lines were met within 2.1%, but three were 13 to 15% off."}, "notes": ["Only a few kinds of bond are examined in naming a mode's motion, so it may also stretch others.", "The lines' areas aren't calculated.", "The k-points can move a metal's low modes far: in our tests a denser mesh raised one by half in one metal, and made a large imaginary one real in another."], "caution": "Some of these results are doubtful; see the notes after them.", "structure": {"cell": {"a": 17.017, "b": 3.816, "c": 3.847}, "sites": [["Y", "4c", 0.1457, 0.25, 0.2354], ["As", "4c", 0.0013, 0.25, 0.7179], ["S", "4c", 0.313, 0.25, 0.2379]], "relaxed_in": "r²SCAN", "starting_structure": "a calculated one from the Open Quantum Materials Database"}, "values": {"lines_allowed_by_symmetry": 18, "strongest_line_cm-1": null, "strongest_line_percent_of_area": null, "strongest_line_efficiency_1e-9_per_cm_per_sr": null, "total_efficiency_1e-9_per_cm_per_sr": null, "lines": [{"frequency_cm-1": 56, "symmetry": "B3g", "kinetic_energy_and_motion": "Y 73%, S 26%"}, {"frequency_cm-1": 56, "symmetry": "Ag", "kinetic_energy_and_motion": "Y 72%, S 27%"}, {"frequency_cm-1": 91, "symmetry": "B1g", "kinetic_energy_and_motion": "Y 80%"}, {"frequency_cm-1": 95, "symmetry": "B2g", "kinetic_energy_and_motion": "Y 86%"}, {"frequency_cm-1": 114, "symmetry": "B3g", "kinetic_energy_and_motion": "As 99%; stretches As–As"}, {"frequency_cm-1": 118, "symmetry": "B1g", "kinetic_energy_and_motion": "As 89%; stretches As–As"}, {"frequency_cm-1": 118, "symmetry": "B2g", "kinetic_energy_and_motion": "Y 71%, S 27%"}, {"frequency_cm-1": 134, "symmetry": "Ag", "kinetic_energy_and_motion": "As 99%"}, {"frequency_cm-1": 135, "symmetry": "B2g", "kinetic_energy_and_motion": "As 95%"}, {"frequency_cm-1": 175, "symmetry": "Ag", "kinetic_energy_and_motion": "Y 98%"}, {"frequency_cm-1": 199, "symmetry": "Ag", "kinetic_energy_and_motion": "As 96%; stretches As–As"}, {"frequency_cm-1": 200, "symmetry": "B2g", "kinetic_energy_and_motion": "As 99%; stretches As–As"}, {"frequency_cm-1": 233, "symmetry": "Ag", "kinetic_energy_and_motion": "S 70%, Y 27%"}, {"frequency_cm-1": 233, "symmetry": "B3g", "kinetic_energy_and_motion": "S 73%, Y 26%"}, {"frequency_cm-1": 260, "symmetry": "Ag", "kinetic_energy_and_motion": "S 99%"}, {"frequency_cm-1": 268, "symmetry": "B1g", "kinetic_energy_and_motion": "S 88%"}, {"frequency_cm-1": 269, "symmetry": "B2g", "kinetic_energy_and_motion": "S 88%"}, {"frequency_cm-1": 290, "symmetry": "B2g", "kinetic_energy_and_motion": "S 72%, Y 28%"}], "optical_modes_by_where_symmetry_allows_them": {"Raman": "6Ag + 3B1g + 6B2g + 3B3g", "infrared": "5B1u + 2B2u + 5B3u", "neither Raman nor infrared": "3Au"}}, "ground_state": {"method": "r²SCAN", "program": "dft", "energy_above_hull_meV_per_atom": 0, "magnetic_order": "none"}, "notes_on_the_results": {"notes": ["In r²SCAN the crystal has no gap, so any laser would be in resonance.", "A separate calculation of its harmonic spectrum, by frozen waves, found no imaginary mode at its own wavevectors.", "The remaining notes are on the crystal's structure and ground state.", "The ground state's bands, in r²SCAN, touch or overlap only slightly, and that functional can close a real gap."]}, "run_times": {"this_property": ["r²SCAN DFPT Γ-point phonons with their ground state (12 atoms, 324 k-points): 18 min on 16 vCPUs (Intel Xeon)."]}}